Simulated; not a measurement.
{"formula": "MgCo2(PO4)2", "space_group": "P2_1/c", "property": "lattice thermal conductivity", "of": {"temperature_K": 600}, "method": {"name": "the phonons' Boltzmann equation with three-phonon, four-phonon and isotope scattering but none by spins, and wave-like tunnelling between branches, on forces from r²SCAN+U", "program": "The DFT code, phono3py 4.13 and FourPhonon 1.3, with our own scripts for the force constants", "known_error": "In our test of r²SCAN near 300 K on 7 crystals with such strongly damped phonons, it was typically a factor of 1.4 from the measured value, and mostly too low. None of those was a metal or a magnet, or held hydrogen."}, "notes": ["The crystal is taken as perfectly ordered, and any mixing of its elements on one kind of site, as in a solid solution, would usually lower the conductivity, and greatly if their masses differ widely.", "The conductivity is a mean over directions, for the perfect lattice as it is at 0 K, whether or not that survives to this temperature.", "The force constants were fitted to the forces in 36 randomly displaced supercells, with Born charges found by perturbation theory with PBEsol+U, on the crystal as relaxed in that, with a U of 3.32 eV on Co.", "The forces are those of the antiferromagnetic state that was calculated, at 0 K. Heat that the spins carry is left out, and so is their scattering of phonons. That scattering would lower the lattice's part, above all where the spins are disordered. In our test at 300 K, MnF₂, MnO and MnTe, and NiO and Fe₂O₃ with a U, came out at 0.7 to 1.4 times their measured conductivities, but Cr₂O₃ at 3.4 times.", "The strongest bonds set the cubic forces' share, which says little of a loosely held atom.", "The carriers' medians are weighted by the heat that each mode carries, and that of the free path needn't be the product of the other two. These medians follow whichever modes still carry the heat, so more scattering can raise them.", "Branches are counted from the lowest at each wavevector.", "The phonons' mesh has 225 wavevectors, and a listed mode's share of the heat is that of all its equivalent wavevectors together. The modes nearest Γ also stand for the longer waves that the mesh misses, so their shares, and those of the lowest frequencies, depend on the mesh. The four-phonon rates are sampled at random, so the lifetime and share of a mode that is scattered mostly that way can be far off.", "Tunnelling between branches is in the conductivity, and is left out of the shares of the heat and of the medians.", "An element's sites are numbered in the order in which the structure lists them.", "The heat capacity and the diffusivity too are the vibrations' alone.", "Wavevectors q are in the reciprocal axes of the conventional cell.", "The remaining notes are on the crystal's structure and ground state.", "In our tests on oxides, the gap in r²SCAN with a U missed measured ones by 0.5 eV on average, and was about as often too wide as too narrow.", "r²SCAN+U can choose the wrong magnetic order, or give one to a crystal that really has none."], "caution": "Some of these results are doubtful; see the notes after them.", "structure": {"cell": {"a": 5.08, "b": 8.299, "c": 8.801, "beta": 120.46}, "sites": [["Mg", "2a", 0, 0, 0], ["Co", "4e", 0.0242, 0.1405, 0.6163], ["P", "4e", 0.3394, 0.6941, 0.3012], ["O", "4e", 0.1909, 0.6369, 0.7415], ["O", "4e", 0.196, 0.5791, 0.141], ["O", "4e", 0.2608, 0.6388, 0.4394], ["O", "4e", 0.3139, 0.1948, 0.1221]], "relaxed_in": "r²SCAN+U (U = 2.3 eV on Co)", "starting_structure": "a calculated one from the Materials Project"}, "values": {"conductivity_W_per_m_K": 2.4, "conductivity_by_axis_W_per_m_K": {"a": 2.9, "b": 1.9, "c": 2.8}, "principal_conductivities_W_per_m_K": [1.9, 2.2, 3.1], "isotopically_pure_conductivity_W_per_m_K": 2.4, "conductivity_in_100_nm_grains_W_per_m_K": 2.1, "conductivity_by_axis_within_one_100_nm_grain_W_per_m_K": {"a": 2.6, "b": 1.7, "c": 2.4}, "frequency_below_which_heat_is_carried_in_100_nm_grains_cm-1": {"50%": 75, "90%": 223}, "percent_of_heat_by_the_lowest_three_branches_in_100_nm_grains": 63, "lattice_thermal_diffusivity_mm2_per_s": 0.82, "isochoric_heat_capacity_MJ_per_m3_K": 2.93, "heat_carriers": {"median_free_path_nm": 9.0, "median_speed_km_per_s": 2.9, "median_lifetime_ps": 2.9, "percent_of_heat_capacity_that_carries_half_the_heat": 1.1}, "frequency_below_which_heat_is_carried_cm-1": {"50%": 69, "90%": 203}, "percent_of_heat_by_frequency_cm-1": {"0 to 50": 24, "50 to 100": 47, "100 to 150": 15, "150 to 200": 4, "200 to 250": 3, "250 to 300": 2, "300 to 350": 1, "over 350": 4}, "percent_of_heat_by_branch": {"1": 27, "2": 20, "3": 21, "4": 6, "5": 2, "6": 2, "7 to 78": 22}, "modes_that_carry_the_most_heat": [{"branch": 3, "at": "q = (1/9, 0, −1/5)", "equivalent_wavevectors": 2, "frequency_cm-1": 62, "speed_km_per_s": 6.9, "lifetime_ps": 6.6, "percent_of_heat": 3.5}, {"branch": 3, "at": "q = (0, 0, 1/5)", "equivalent_wavevectors": 2, "frequency_cm-1": 50, "speed_km_per_s": 5.7, "lifetime_ps": 8.7, "percent_of_heat": 3.2}, {"branch": 3, "at": "q = (1/9, 0, 0)", "equivalent_wavevectors": 2, "frequency_cm-1": 59, "speed_km_per_s": 6.8, "lifetime_ps": 4.0, "percent_of_heat": 2.0}, {"branch": 3, "at": "q = (1/9, 1/5, −1/5)", "equivalent_wavevectors": 4, "frequency_cm-1": 73, "speed_km_per_s": 5.2, "lifetime_ps": 3.5, "percent_of_heat": 1.8}, {"branch": 1, "at": "q = (0, 0, 1/5)", "equivalent_wavevectors": 2, "frequency_cm-1": 27, "speed_km_per_s": 3.2, "lifetime_ps": 15, "percent_of_heat": 1.8}, {"branch": 1, "at": "q = (1/9, 0, 0)", "equivalent_wavevectors": 2, "frequency_cm-1": 23, "speed_km_per_s": 2.4, "lifetime_ps": 28, "percent_of_heat": 1.7}, {"branch": 2, "at": "q = (1/9, 0, −1/5)", "equivalent_wavevectors": 2, "frequency_cm-1": 30, "speed_km_per_s": 3.2, "lifetime_ps": 15, "percent_of_heat": 1.7}, {"branch": 1, "at": "q = (1/9, 0, −1/5)", "equivalent_wavevectors": 2, "frequency_cm-1": 28, "speed_km_per_s": 3.4, "lifetime_ps": 13, "percent_of_heat": 1.7}], "heat_capacity_weighted_anharmonic_linewidth_percent_of_frequency": 4.1, "cubic_forces_at_classical_thermal_displacements_percent_of_harmonic": 19, "four_phonon_percent_of_heat_carrying_phonons_scattering": 20, "tunnelling_percent_of_conductivity": 23}, "ground_state": {"method": "r²SCAN+U", "program": "dft", "energy_above_hull_meV_per_atom": 0, "magnetic_order": "antiferromagnetic"}, "notes_on_the_results": {"notes": ["The direction of the lowest principal value lies along b.", "The conductivity would be 23% higher without four-phonon scattering, and unchanged in the relaxation-time approximation.", "Our own correction for the longest sound waves, which phono3py's mesh samples poorly, gives 11% of the conductivity.", "The grains' walls are taken to scatter every phonon. The conductivity in grains includes 0.55 W/(m K) of tunnelling, which was calculated again with the walls' scattering added to the modes' widths. The values by axis within one grain include tunnelling.", "Tunnelling isn't calculated again for the mean values without four-phonon scattering and with one isotope of each element, but is held at 0.55 W/(m K).", "By the fitted force constants, the lowest optical mode at Γ is 86 cm⁻¹, moving the atoms mostly along a, with 49% of its kinetic energy on O (25% on O4 and 19% on O3), 34% on Co and 11% on P; and the lowest mode of the waves that double the cell, at q = (1/2, 0, 0), is 43 cm⁻¹, moving the atoms mostly along c, with 41% of its kinetic energy on Co, 41% on O (17% on O2 and 16% on O3) and 15% on P. A mode can be low because its atoms are heavy, so these shares needn't show which atom is held most loosely.", "At 600 K its phonons are strongly damped. Heat then also shifts their frequencies, which is left out, and can change the value by a third or more.", "A separate calculation of its harmonic spectrum, by frozen waves, found no imaginary mode at its own wavevectors."]}, "run_times": {"this_property": ["Drawing of randomly displaced supercells: 4 s on 4 vCPUs (AMD EPYC).", "r²SCAN+U single point, 40 runs (spin-polarised): from 51 s (156 atoms, 2 k-points) to 3.2 min (208 atoms, 4 k-points) on 16 vCPUs (AMD EPYC), summing to 71 min.", "PBEsol+U single point, 3 runs (52 atoms, spin-polarised): from 12 s (16 k-points) to 32 s (72 k-points) on 16 vCPUs (AMD EPYC), summing to 57 s.", "PBEsol+U search for the lowest filling of the orbitals (52 atoms, 6 k-points, spin-polarised, light settings): 1.7 min on 4 vCPUs (AMD EPYC).", "PBEsol+U relaxation (52 atoms, 16 k-points, spin-polarised, 6 steps): 22 s on 16 vCPUs (AMD EPYC).", "PBEsol+U single point with band energies, 2 runs (52 atoms, 72 k-points, spin-polarised): 73 s (bands at 70 k-points) and 90 s (bands at 77 k-points) on 16 vCPUs (AMD EPYC).", "PBEsol+U DFPT permittivity and Born charges with their ground state (52 atoms, 16 k-points, further k-points of its own for the field's response, spin-polarised): 3.0 min on 16 vCPUs (AMD EPYC).", "phono3py and FourPhonon, phonon Boltzmann transport with three-phonon scattering and randomly sampled four-phonon processes, after a fit of force constants to given forces (26 atoms, 225 three-phonon q-points): 7.6 min on 16 vCPUs (AMD EPYC).", "Together these used 23 vCPU-hours."]}}